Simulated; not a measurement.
{"film": "amorphous In–Ga oxide (In:Ga = 1:5)", "defect": "one added H", "method": "Plane-wave PAW DFT in VASP 6.6.1, with the potentials In_d, Ga_d_GW, Zn, O and H, at 450 eV, in a periodic amorphous cell of about 72 metal atoms, made self-consistent at the one k-point (¼, ¼, ¼). Each run begins with a rough one in PBEsol, which in a charged cell gives a BRMIX warning, as it starts from neutral atoms. Every run is a single point at a structure that r²SCAN relaxed in our DFT code, in a cell that a learned potential had quenched. A defect's structure is a minimum from a search about one site. It needn't be the lowest there, nor its charge the stable one. The cell has one defect for about 100 O, and a uniform background cancels any charge. Its O are matched to the perfect film's by the least movement, which also names any vacant site, and a distance from the defect is from the nearest of that site and its H. r²SCAN and LAK are meta-GGAs, and HSE06 is a screened hybrid. A quadrupole coupling, as NMR sees it, is C_Q = eQV_zz/h, where V_zz is the largest principal value in size of the electric field gradient at the nucleus, with the atoms at rest and no spin. η is that tensor's asymmetry, from 0 to 1, and near 1 the sign of C_Q means little. Q is 2.85783 for ²H, −25.58 for ¹⁷O, 772 for ¹¹⁵In, 107 for ⁷¹Ga and 122 for ⁶⁷Zn, in mb (Pyykkö, Mol. Phys. 116, 1328, 2018), the last good to 8%. The cores are frozen, so their polarisation is left out. The atoms described are any H, any hydroxyl's O, the nearest metal to any H on metal and, where electrons are trapped, the nearby metal or pair of metals whose spheres gain most s electrons in r²SCAN. Beside an H, those must also match the metals that hold the electrons in our DFT code. If that leaves no O or no metal, the most changed one is added, which is that within 4 Å whose 1s level the defect moves most, up or down. In, Ga and Zn count as bonded to O within 2.65, 2.35 and 2.5 Å, and to H within 2.45, 2.2 and 2.25, and H to O within 1.3.", "film's_making": "The film is modelled by 8 cubic, periodic and stoichiometric cells of 180 atoms, with no surface and no hydrogen of their own. A learned potential cooled each from a melt, at 10 K/ps from 1,900 to 700 K, at no pressure. r²SCAN relaxed the cells to zero pressure, though a cube keeps a shear stress of about 1 GPa, and aged them: it put a vacancy (neutral, and +2) or a proton at each O, or a hydride beside each metal atom, relaxed, undid that and relaxed again, and kept any form that was over 0.04 eV lower with no O–O or metal–metal bond. A wider search can still find lower ones. A sputtered or ALD film isn't made so, and its structure may differ.", "known_errors": "Against PySCF's r²SCAN with all electrons in 11 small molecules, the gradients at In, Ga and Zn were on average 10 to 12% too small with the usual potentials, and 2 to 4% with semicore ones, which free the next s and p shells. With either they were about 4% too small at O, and 3% too large at H. In four cells of amorphous InGaZnO₄, semicore potentials raised In's by 10%, Ga's by 9% and Zn's by 4%. No value here is corrected for that. In five defects' cells with the usual potentials, a cutoff of 600 eV or four k-points moved an element's in r²SCAN by under 1% on average. No larger cell was tried, and no second code has repeated a film.", "lab_check": "Against seven measured couplings of Zn, Ga and O in crystalline oxides and hydroxides, r²SCAN's median miss was 20%, which misses our bar of 15%, LAK's 20% and HSE06's 18%. r²SCAN's were 20 to 26% too small at three Ga, 43% at the one Zn, and up to 17% too large at three O. With semicore potentials, which we tried afterwards, its median miss was 18%. We found none at In or H, or in a film.", "series": "Quadrupole couplings: added H atoms in amorphous In–Ga oxide (In:Ga = 1:5)", "cell": {"name": "cell 2, site 125", "atoms_with_no_defect": "In12 Ga60 O108", "side_Å": 12.98, "film's_density_g/cm³": 5.5}, "charge": "+1", "hydrogen_is": "a hydroxyl", "atoms_within_4_Å_of_the_defect_or_described_below,_by_their_numbers_in_this_cell,_xyz_in_Å": "H 180: 0.00 0.00 0.00; O 112: -0.11 -0.75 0.61; O 144: -1.23 0.77 -1.37; Ga 35: 1.50 -1.33 1.37; Ga 29: -1.73 -0.97 -1.70; O 125: 2.55 -0.63 0.10; In 1: -2.00 -1.09 1.54; Ga 68: -2.23 1.85 -0.18; O 118: -1.70 2.25 1.58; O 153: -3.15 0.41 0.67; O 170: -0.46 -1.90 -2.63; O 122: -2.60 -1.98 -0.46; O 127: 2.14 1.41 2.17; Ga 64: 0.91 -2.95 -1.94; O 135: -0.74 -1.97 3.01; O 97: -1.07 3.61 -0.47; Ga 48: 3.69 0.64 0.83; O 126: 2.41 -1.94 -2.29; O 96: 1.89 -1.13 3.16; O 163: 1.58 -3.13 1.69", "nuclei": [{"nucleus": "²H of atom 180", "is": "a hydroxyl's H", "neighbours_(and_how_many_O_each_metal_has)": "nearest O at 0.973 and 2.00 Å; its O has Ga at 1.88 Å (4 O), In at 2.14 Å (6 O)", "C_Q_MHz": {"r²SCAN": 0.269, "LAK": 0.269, "HSE06": 0.271}, "η": {"r²SCAN": 0.06, "LAK": 0.06, "HSE06": 0.05}}, {"nucleus": "¹⁷O of atom 112", "is": "a hydroxyl's O", "neighbours_(and_how_many_O_each_metal_has)": "Ga at 1.88 Å (4 O), In at 2.14 Å (6 O); H at 0.973 Å", "from_the_defect_Å": 0.97, "in_the_perfect_film": "Ga at 1.84 Å (4 O), Ga at 1.89 Å (4 O), In at 2.10 Å (6 O)", "moved_from_there_Å": 0.29, "in_the_perfect_film_in_r²SCAN": {"C_Q_MHz": 5.43, "η": 0.68}, "C_Q_MHz": {"r²SCAN": -6.02, "LAK": -6.14, "HSE06": 6.24}, "η": {"r²SCAN": 1.0, "LAK": 0.87, "HSE06": 0.95}}, {"nucleus": "⁷¹Ga of atom 29", "is": "the most changed metal within 4 Å", "neighbours": "O at 1.82, 1.83, 1.85 and 1.92 Å; nearest metal Ga at 2.80 Å", "from_the_defect_Å": 2.62, "in_the_perfect_film": "O at 1.81, 1.82, 1.88 and 1.89 Å; nearest metal In at 2.92 Å", "moved_from_there_Å": 0.76, "in_the_perfect_film_in_r²SCAN": {"C_Q_MHz": 18.6, "η": 0.63}, "C_Q_MHz": {"r²SCAN": 20.1, "LAK": 20.2, "HSE06": 20.8}, "η": {"r²SCAN": 0.42, "LAK": 0.42, "HSE06": 0.44}}], "other_atoms_within_4_Å": {"columns": "the atom (and its neighbours), its distance from the defect in Å, C_Q in MHz in the perfect film in r²SCAN, the same here in r²SCAN, LAK and HSE06, and η here in r²SCAN", "rows": ["O 144 (Ga3) 1.99 3.64 -3.45 -3.24 -3.57 0.75", "Ga 35 (4 O) 2.43 17.8 -21.6 -21.6 -22.5 0.19", "O 125 (Ga3) 2.63 4.80 4.35 4.00 4.52 0.25", "In 1 (6 O) 2.75 242 -209 -209 -221 0.90", "Ga 68 (5 O) 2.91 -20.4 -19.9 -20.1 -20.6 0.51", "O 118 (Ga3) 3.24 4.53 4.47 4.01 4.73 0.73", "O 153 (In2Ga) 3.25 5.41 5.67 5.29 5.89 0.25", "O 170 (Ga3) 3.27 5.01 4.70 4.43 4.85 0.72", "O 122 (InGa2, was In2Ga2) 3.30 3.39 -3.51 -3.30 -3.63 0.95", "O 127 (Ga3) 3.36 4.86 4.80 4.38 5.05 0.77", "Ga 64 (4 O) 3.65 16.7 17.4 17.4 18.1 0.72", "O 135 (InGa3) 3.67 1.59 -1.64 1.53 -1.72 0.98", "O 97 (Ga3) 3.80 4.85 4.86 4.56 5.03 0.67", "Ga 48 (5 O) 3.84 21.0 -21.1 -21.3 -21.9 0.81", "O 126 (Ga3) 3.85 6.03 6.21 5.79 6.42 0.14", "O 96 (Ga3) 3.85 4.99 4.67 4.36 4.84 0.12", "O 163 (InGa3) 3.89 -2.19 -2.68 -2.51 -2.80 0.68"]}, "run_times": ["r²SCAN ground state, with core levels and field gradients, in VASP, 2 runs (180 to 181 atoms): 622 to 691 s each on 16 vCPUs (Intel Xeon).", "LAK ground state, with core levels and field gradients, in VASP (181 atoms): 1,096 s on 16 vCPUs (AMD EPYC).", "HSE06 ground state, with core levels and field gradients, in VASP (181 atoms): 2,383 s on 16 vCPUs (AMD EPYC)."]}